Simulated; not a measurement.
{"fragment": "CH2CCHC", "formula": "C4H3", "covered_by": "N*, 4 in the cell, or 3.9 a nm²", "face": "Ir(111)", "about": "Part of a network of reactions for the thermal atomic layer deposition of Ir on itself. The slab was cut from the crystal at rev-vdW-DF2's lattice (a = 3.859 Å), and is 11.1 Å thick, with its lowest 67% of atoms held. In rev-vdW-DF2's tests of this slab with Cl, CO and an adatom, a finer k-mesh than the energies' moved an energy of adsorption by up to 0.02 eV (1.0%), a wider cell (where the site was the same) by 0.05 eV (2.3%), and more held layers by 0.06 eV (2.9%), where the percentages are of those energies' mean size.", "method": "Plane-wave PAW DFT in our DFT code. rev-vdW-DF2 made the structures and vibrations, from starts that learned potentials proposed, and r²SCAN+rVV10, optB88-vdW and RPBE are single points on those structures. optB88-vdW is close kin to rev-vdW-DF2, so their agreement shows little. RPBE has no dispersion, so it binds large fragments too weakly, to the slab and to each other. A star marks what is adsorbed. Energies are electronic, with no zero-point energy unless they say so. PET-MAD ran with D3 dispersion. The slab is Ir96, with its lowest 64 atoms held, in a cell of 1.03 nm² by 27.5 Å, with a dipole correction. Its k-mesh is 2×2 shifted for structures and 3×3 shifted for energies, which are extrapolated from a Gaussian smearing of 0.2 eV. Each energy had a search for lower electronic states. rev-vdW-DF2's also tested for a magnet, and the other methods have spin only where it found one. In a bond or a structure the slab's atoms are marked (s) and the layer's (l), and z is from the slab's highest atom under the layer alone. Atoms count as bonded within 1.22 times the sum of their covalent radii plus 0.1 Å, and hollows of different stacking aren't told apart. Wavenumbers are with the slab held still, so by the reduced mass the stretch of a bond to one of its atoms is too low, by up to about half where that atom is much the lighter. The layer is held still too, so the stretch of a heavy atom's bond to one of its light atoms can be several times too low. The layer's copies are spectators, and whatever the equation names is added to them. Every structure has that same count, which stay whole on the slab but are arranged anew, and its energy is taken against the layer alone, as its own search arranged it, which needn't be the lowest way. What is added can squeeze the spectators into the rest of a small cell, which can cost more than on a wide face at this coverage. Only a metal atom that is added, bare or in a complex, may bond to spectators, and not if one of its ligands is their like. Any other bond to one counts as another species, and so as another step. Whether such a layer would form, or last at a process's temperature, isn't tested here.", "the_layer_alone_in_rev-vdW-DF2": {"copies_by_their_bonds": {"N to 3 Ir": 4}}, "known_errors": ["Against 9 binding energies of H, O and small molecules on Ru, Rh and Ir, derived from measurements, the mean absolute error was 0.33 eV (29% of the mean size) in rev-vdW-DF2, 0.49 (43%) in r²SCAN+rVV10, 0.33 (29%) in optB88-vdW and 0.29 (25%) in RPBE. In rev-vdW-DF2, all of them were too strong. RPBE's error is mostly that of NH₃ and two alkanes, which it binds too weakly or not at all. In rev-vdW-DF2, 7 differences between them of over 0.2 eV (0.61 on average) were 25% off, and 100% had the right sign. So rev-vdW-DF2 missed our pass mark (0.2 eV and 25%, with differences under 50% off and 85% right in sign). Trends between faces are barely tested. No measured case had a halogen, a precursor or a large ligand, or was on Mo or a compound.", "That check is of clean faces. Among spectators only two values were checked, water's binding among O on Ru and CO's barrier to burning among O on Rh (with 0.44 of a layer, against the measured 0.5), and the mean absolute error was 0.18 eV (20% of the mean size) in rev-vdW-DF2, 0.33 (37%) in r²SCAN+rVV10, 0.18 (21%) in optB88-vdW and 0.27 (30%) in RPBE. These are too few for a pass.", "A lower arrangement may exist. A fragment that is no step's reactant has seldom had such a start.", "Of 161 random states and tops on covered faces, a search twice as long from another seed found one lower by over 0.1 eV for 29 (18%), by 1.12 eV at most, and only a higher one for 25. It found one for 1 of the 2 that had none.", "In 14 random cases with no spin in the narrower cells, VASP's r²SCAN+rVV10 gave the saddles' heights over their two ends within 0.008 eV of this program's on average (1.0% of their mean size), and 0.04 eV at worst."], "search": "The learned potential PET-MAD relaxed 72 starts, and then 32 changes to the lowest. Some were set aside, as it bonded to a spectator (9 starts); it broke up (2 starts). Another learned potential relaxed the lowest again. DFT relaxed 5 of the proposed structures.", "reaction": "4 CH4(g) → CH2CCHC* + 6.5 H2(g)", "its_energy_eV": {"covered": {"rev-vdW-DF2": 4.38, "r²SCAN+rVV10": 4.68, "optB88-vdW": 4.55, "RPBE": 5.91, "range": "1.53 eV, 31% of their mean size (0.30 eV without RPBE)", "signs": "agree"}, "clean": {"rev-vdW-DF2": 3.56, "r²SCAN+rVV10": 3.83, "optB88-vdW": 3.73, "RPBE": 5.06}}, "rise_from_the_clean_face_eV": {"rev-vdW-DF2": 0.82, "r²SCAN+rVV10": 0.85, "optB88-vdW": 0.81, "RPBE": 0.86, "range": "0.05 eV, 6% of their mean size (0.04 eV without RPBE)", "signs": "agree"}, "in_rev-vdW-DF2": {"bonded": "C to 3 Ir; C to 1 Ir (×2); C to 2 Ir", "bonded_on_the_clean_face": "C to 3 Ir; C to 1 Ir (×2); C to 2 Ir", "bonds_to_the_slab_Å": {"C1–Ir(s)": [1.99, 2.02, 2.11], "C2–Ir(s)": [2.19], "C4–Ir(s)": [2.07, 2.31], "C5–Ir(s)": [2.15]}, "own_bonds_Å": {"C1–C2": 1.44, "C2–H3": 1.1, "C2–C4": 1.46, "C4–C5": 1.47, "C5–H6": 1.09, "C5–H7": 1.1}, "bader_charge_e": -0.49, "bader_charges_e": {"C1": -0.35, "C2": -0.05, "H3": 0.09, "C4": -0.18, "C5": -0.1, "H6": 0.07, "H7": 0.04}, "work_function_eV": {"the_layer_alone": 5.93, "with_it": 5.36}, "wavenumbers_cm-1": "217 256 327 421 456 479 531 567 625 753 861 942 988 1077 1140 1181 1280 1408 2965 3029 3056", "to_the_nearest_spectators_Å": ["H6–N(l) 2.68", "C1–N(l) 3.14", "C2–N(l) 3.76"], "structure_Å": "C1 0.00 0.00 1.29; C2 -0.88 0.85 2.05; H3 -1.54 0.43 2.82; C4 -1.02 2.24 1.66; C5 -2.22 2.98 2.07; H6 -2.06 4.00 2.43; H7 -2.94 2.42 2.68; Ir(s) -0.06 -1.61 0.06; Ir(s) -1.44 0.75 -0.06; Ir(s) 1.35 0.71 0.01; Ir(s) -0.05 3.12 0.05; Ir(s) -2.80 3.09 0.00; N(l) -2.71 6.24 1.11; N(l) 2.77 1.48 1.19; N(l) -4.11 -0.82 1.11"}, "run_times": ["a search for a fragment's layers with the learned potential PET-MAD (116 atoms): 1,474 s on 16 vCPUs (AMD EPYC).", "anneals by molecular dynamics, and relaxations with a learned potential, and not DFT (100 atoms): 90 s on one shared H100.", "relaxations with a learned potential, and not DFT, 2 runs (100 to 107 atoms): 1 s each on one shared H100.", "rev-vdW-DF2 relaxation of a slab in our DFT code, 9 runs (100 to 107 atoms): 60 to 186 s each on 16 vCPUs (AMD EPYC, Intel Xeon).", "rev-vdW-DF2 single point on a slab in our DFT code, with a search for lower electronic states, 3 runs (100 to 107 atoms): 98 to 794 s each on 16 vCPUs (AMD EPYC, Intel Xeon).", "a search for a fragment's poses with the learned potential PET-MAD (103 atoms): 568 s on 16 vCPUs (Intel Xeon).", "a search for a fragment's poses among spectators with the learned potential PET-MAD (107 atoms): 374 s on 16 vCPUs (Intel Xeon).", "r²SCAN+rVV10 single point on a slab in our DFT code, with a search for lower electronic states, 2 runs (100 to 107 atoms): 194 to 415 s each on 16 vCPUs (AMD EPYC, Intel Xeon).", "optB88-vdW single point on a slab in our DFT code, with a search for lower electronic states, 2 runs (100 to 107 atoms): 56 to 73 s each on 16 vCPUs (AMD EPYC).", "RPBE single point on a slab in our DFT code, with a search for lower electronic states, 2 runs (100 to 107 atoms): 61 to 73 s each on 16 vCPUs (AMD EPYC).", "rev-vdW-DF2 force constants of an adsorbate by finite differences in our DFT code, 2 runs (107 atoms): 680 to 759 s each on 16 vCPUs (AMD EPYC)."]}